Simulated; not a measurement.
{"formula": "CuPd3Se6", "space_group": "R3", "property": "orbital make-up of the electronic states", "method": {"name": "r²SCAN, with Löwdin's projections of the states", "program": "our DFT code", "known_error": "In our tests on 61 crystals, our DFT code and VASP agreed within 0.05 eV on a centre and 1 point on a share nine times in ten, but another choice of orbitals often changes a share by 10 to 60% of itself, and typically moves a centre by 0.1 eV, or by 0.3 for an early metal's d and 0.7 for a metal's p."}, "notes": ["Our DFT code projects the states on free atoms' orbitals, made orthogonal by Löwdin's method, and our own script averages over energy, so counts and shares are approximate.", "A shell's centre is the mean energy of the middle 80% of its filled states, over all its element's atoms, and its marks are the means around their 10% and 90% points. Its count includes its share of the bonds, so a formally empty shell has one too.", "Energies are from the Fermi level, and states are counted down to −12 eV, or −17 for Se 4p. A shell may have gaps between its marks, so its centre is a mean and needn't be a level. Weight in a distant band can pull a mark far out, and the centre too.", "Densities of states are of both spins, and are converged to about 5%, except beside narrow peaks and in dips. Those at the Fermi level are averaged over about 0.1 eV, so beside a steep edge they take in its tail.", "The rest of the states lies in shells that aren't named, such as most elements' outer s, or in no orbital, as between the atoms. Most metals' empty p shells aren't projected on, so their neighbours' counts and shares take in part of that weight.", "These states are calculated without spin–orbit coupling, which would split Se 4p."], "structure": {"cell": {"a": 6.428, "c": 16.8}, "sites": [["Cu", "3a", 0, 0, 0], ["Pd", "3a", 0, 0, 0.1982], ["Pd", "3a", 0, 0, 0.5068], ["Pd", "3a", 0, 0, 0.7011], ["Se", "9b", 0.0007, 0.3067, 0.6024], ["Se", "9b", 0.0072, 0.6999, 0.1002]], "relaxed_in": "r²SCAN", "starting_structure": "a calculated one from the Alexandria database"}, "values": {"filled_shells": {"Cu 3d": {"electrons_per_atom": 9.6, "centre_eV": -2.89, "lower_mark_eV": -4.3, "upper_mark_eV": -1.5}, "Pd 4d": {"electrons_per_atom": 8.8, "centre_eV": -3.74, "lower_mark_eV": -5.5, "upper_mark_eV": -1.9}, "Se 4p": {"electrons_per_atom": 4.4, "centre_eV": -3.47, "lower_mark_eV": -6.0, "upper_mark_eV": -0.8}}, "states_at_the_fermi_level_per_eV_per_atom": 0.48, "mean_states_per_eV_per_atom_in_ranges_from_the_fermi_level": {"−1.5 to 0 eV": 0.57, "−0.3 to 0 eV": 0.37, "0 to 0.3 eV": 0.41, "0 to 1.5 eV": 0.59}, "shares_at_the_fermi_level_percent": {"Se 4p": 64, "Pd 4d": 24, "Cu 3d": 6, "the rest": 6}, "states_at_the_fermi_level_per_eV_per_atom_of_its_element": {"Cu 3d": 0.29, "Pd 4d": 0.38, "Se 4p": 0.51}}, "ground_state": {"method": "r²SCAN", "program": "our DFT code", "energy_above_hull_meV_per_atom": 69, "magnetic_order": "none"}, "notes_on_the_results": {"notes": ["Within 1.5 eV of the Fermi level the density of states, per eV and atom and averaged over about 0.1 eV, is highest (0.88) at +1.25 eV. Within 1.5 eV of the Fermi level it is lowest (0.30) at −0.20 eV."]}, "run_times": {"this_property": ["Our DFT code, r²SCAN single point with density of states (10 atoms, 7×7×7 k-mesh, 13×13×13 k-mesh for the density of states): 74 s on 16 vCPUs (AMD EPYC)."]}}